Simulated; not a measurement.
{"material": "amorphous Ge₆₈Si₁₇Al₁₅ oxide", "family": "optical oxide films and glasses", "design": {"base": "Ge", "second": "Si", "second_percent": 17, "third": "Al", "third_percent": 15, "fourth": null, "fourth_percent": 0}, "nominal_atomic_percent": {"Al": 5.13, "Ge": 23.25, "O": 65.81, "Si": 5.81}, "method": "One cell of this glass, which learned potentials quenched from the melt and DFT then relaxed. One cell's values scatter about the glass's. Springs kept the hot anions from pairing. So fast a quench leaves more disorder than a real glass has, and the composition may really crystallise or unmix. VASP then calculated the cells in r²SCAN+rVV10 at one k-point, without spin. A cell counts as relaxed if no force is over 0.15 eV/Å. A learned potential proposes how the ions follow a strain or a field, and directions in which it slides are pinned. That can leave one cell's modulus a fifth too high. The moduli are Voigt's averages, an upper bound. Neighbours are counted within 1.32 times the cation's usual distance to its three nearest anions, and their means are over the cations. The mean bond length averages each kind of bond's median. The formation energy is from the elements' crystals and molecules, whose runs had their own cutoff and k-meshes, with no correction. The electrons' responses are plain r²SCAN's. The spectrum is of independent electrons on a finer mesh, with the empty bands raised by HSE06's shift. Tauc's line is fitted where α is 30,000 to 200,000 per cm, and no gap is given where it ends well below the cells' lowest transitions. The index is at 633 nm, from ε∞ in a finite field, with that spectrum's dispersion.", "check_against_measurements": {"summary": "Against measurements on dense films and bulk glasses of oxides and oxynitrides, this method's mean error, and its root-mean-square error in a change, were: density 1% low and 5% (45 cases); Young's modulus 18% low and 21% (29 cases); index 1% high and 3% (34 cases); dielectric constant κ 3% low and 37% (76 cases); Tauc gap 13% low and 23% (31 cases, and 1 with no value). Over amorphous materials of all sorts, they were 1% high and 2% for 50 bond lengths, and 1% high and 13% for 53 coordination numbers. No formation energy or thermal conductivity was compared.", "properties": {"density": {"bar": "met", "least_change_taken_as_resolved": "12%"}, "Young's modulus": {"bar": "missed, with an error in a change of 21% (23% among films), against a bar of 11% and 64% for predicting no change", "least_change_taken_as_resolved": "26%"}, "refractive index": {"bar": "missed, with an error in a change of 4.1% among films, against a bar of 3.5% and 19% for predicting no change", "least_change_taken_as_resolved": "7%"}, "dielectric constant κ": {"bar": "missed, with an error in a change of 37% (45% among films), against a bar of 15% and 90% for predicting no change", "least_change_taken_as_resolved": "57%"}, "Tauc gap": {"bar": "missed, with an error in a change of 23%, against a bar of 9% and 39% for predicting no change", "least_change_taken_as_resolved": "26%"}, "mean bond length": {"bar": "missed, with an error in a change of 2.7% among films, against a bar of 2% and 22% for predicting no change", "least_change_taken_as_resolved": "4%"}, "mean coordination number": {"bar": "missed, with an error in a change of 13% (15% among films), against a bar of 10% and 69% for predicting no change", "least_change_taken_as_resolved": "17%"}}}, "atoms_in_the_cell": {"Al": 6, "Ge": 23, "O": 67, "Si": 6}, "density_g_per_cm3": 2.927, "youngs_modulus_gpa": 48.067, "mean_coordination": 4.0, "mean_bond_length_angstrom": 1.723, "formation_energy_ev_per_atom": -2.13, "bulk_modulus_gpa": 31.986, "shear_modulus_gpa": 19.234, "failures": [], "structure_from_the_learned_potential": {"cubic_cell_side_angstrom": 12.07, "positions_angstrom": {"Al": [[2.17, 5.301, 3.438], [5.596, 2.003, 5.201], [11.713, 8.116, 7.8], [7.584, 5.507, 1.751], [7.15, 6.583, 4.828], [5.31, 6.71, 6.787]], "Ge": [[7.741, 11.076, 9.07], [6.668, 3.77, 11.595], [9.775, 3.198, 2.238], [3.631, 1.748, 7.678], [9.913, 1.446, 8.53], [8.826, 0.257, 1.97], [1.551, 11.939, 4.861], [1.304, 10.017, 1.035], [10.026, 3.235, 11.28], [11.998, 7.374, 2.524], [3.47, 9.125, 6.257], [9.601, 10.6, 11.557], [11.976, 5.198, 7.534], [3.543, 10.164, 3.373], [9.558, 7.639, 0.534], [6.654, 9.593, 6.373], [6.486, 11.182, 3.773], [10.411, 7.036, 5.437], [6.028, 1.559, 9.743], [10.045, 6.131, 9.931], [11.834, 11.708, 2.915], [0.463, 2.315, 7.418], [5.276, 4.861, 3.786]], "O": [[0.45, 10.727, 4.211], [8.82, 6.608, 4.945], [10.736, 6.78, 1.483], [10.204, 1.891, 10.199], [0.992, 7.72, 6.752], [8.955, 4.667, 2.412], [4.944, 9.992, 6.516], [2.044, 2.357, 8.12], [5.668, 5.623, 5.456], [11.708, 3.657, 8.225], [6.457, 7.87, 5.938], [2.902, 9.953, 1.768], [10.367, 8.213, 6.714], [6.816, 2.105, 6.431], [6.312, 4.564, 0.991], [2.34, 9.852, 7.329], [6.637, 5.979, 3.234], [0.67, 1.106, 3.81], [10.735, 4.705, 10.628], [1.36, 9.825, 11.383], [5.257, 10.013, 3.262], [3.526, 0.027, 8.09], [0.579, 11.616, 1.392], [2.991, 8.988, 4.586], [4.708, 2.33, 8.913], [8.036, 6.915, 0.828], [7.295, 4.425, 7.641], [11.119, 10.94, 10.763], [1.428, 0.099, 6.564], [8.456, 6.067, 9.262], [5.946, 6.497, 8.335], [1.668, 5.404, 7.549], [9.627, 9.39, 0.745], [9.231, 0.041, 0.297], [10.127, 7.534, 10.926], [8.412, 3.686, 11.665], [1.22, 11.326, 9.198], [5.725, 3.25, 3.995], [11.201, 5.525, 6.01], [7.494, 11.303, 2.363], [7.478, 2.235, 9.049], [1.318, 6.408, 2.41], [11.471, 1.011, 7.855], [10.747, 2.903, 0.773], [0.216, 9.01, 1.906], [0.436, 2.767, 5.737], [11.351, 7.659, 4.116], [9.042, 12.006, 8.398], [5.99, 2.151, 11.389], [6.296, 4.706, 10.164], [7.43, 10.357, 5.036], [7.378, 9.804, 7.914], [5.782, 0.524, 4.337], [2.238, 5.968, 5.043], [8.549, 1.921, 2.322], [10.888, 2.91, 3.571], [3.112, 11.706, 4.158], [12.047, 9.065, 9.16], [6.257, 11.9, 9.551], [10.153, 11.821, 3.041], [4.033, 2.054, 6.045], [3.851, 5.262, 2.984], [1.385, 3.733, 3.468], [11.289, 6.466, 8.634], [9.27, 2.622, 7.393], [3.607, 7.368, 6.788], [8.33, 10.181, 10.443]], "Si": [[0.373, 10.26, 10.123], [0.317, 2.79, 4.128], [2.124, 11.36, 7.872], [2.052, 6.564, 6.466], [7.002, 5.422, 8.903], [7.659, 2.852, 7.531]]}}, "structure_relaxed_by_dft": {"cubic_cell_side_angstrom": 12.035, "positions_angstrom": {"Al": [[2.159, 5.284, 3.418], [5.576, 1.992, 5.172], [11.679, 8.105, 7.771], [7.561, 5.508, 1.751], [7.109, 6.544, 4.824], [5.277, 6.667, 6.769]], "Ge": [[7.716, 11.02, 9.044], [6.655, 3.752, 11.578], [9.735, 3.198, 2.246], [3.633, 1.758, 7.645], [9.876, 1.43, 8.501], [8.782, 0.271, 1.954], [1.549, 11.906, 4.855], [1.3, 9.997, 1.03], [10.012, 3.223, 11.255], [11.961, 7.367, 2.52], [3.446, 9.1, 6.239], [9.584, 10.589, 11.523], [11.938, 5.166, 7.514], [3.533, 10.119, 3.362], [9.534, 7.638, 0.533], [6.633, 9.552, 6.344], [6.47, 11.13, 3.754], [10.367, 7.013, 5.428], [6.024, 1.558, 9.709], [10.029, 6.126, 9.909], [11.789, 11.665, 2.915], [0.466, 2.288, 7.406], [5.258, 4.831, 3.751]], "O": [[0.441, 10.688, 4.221], [8.775, 6.57, 4.943], [10.717, 6.761, 1.46], [10.177, 1.878, 10.171], [0.987, 7.698, 6.718], [8.932, 4.68, 2.424], [4.925, 9.972, 6.467], [2.047, 2.352, 8.112], [5.632, 5.58, 5.438], [11.662, 3.628, 8.216], [6.413, 7.828, 5.916], [2.901, 9.915, 1.754], [10.323, 8.199, 6.7], [6.777, 2.095, 6.419], [6.286, 4.555, 1.008], [2.337, 9.824, 7.335], [6.606, 5.972, 3.223], [0.668, 1.106, 3.804], [10.72, 4.701, 10.611], [1.353, 9.789, 11.344], [5.249, 9.945, 3.266], [3.554, 0.035, 8.059], [0.58, 11.597, 1.392], [2.962, 8.939, 4.57], [4.724, 2.356, 8.866], [8.01, 6.91, 0.823], [7.286, 4.417, 7.615], [11.095, 10.944, 10.728], [1.44, 0.118, 6.561], [8.438, 6.057, 9.239], [5.919, 6.474, 8.316], [1.666, 5.377, 7.529], [9.609, 9.389, 0.761], [9.193, 0.074, 0.276], [10.098, 7.545, 10.887], [8.402, 3.7, 11.658], [1.245, 11.326, 9.193], [5.737, 3.226, 3.956], [11.158, 5.493, 5.988], [7.456, 11.261, 2.328], [7.489, 2.229, 9.025], [1.321, 6.407, 2.402], [11.435, 0.98, 7.827], [10.721, 2.884, 0.792], [0.2, 9.013, 1.924], [0.453, 2.77, 5.729], [11.297, 7.649, 4.105], [9.015, 11.945, 8.356], [5.985, 2.13, 11.365], [6.288, 4.684, 10.142], [7.432, 10.307, 5.012], [7.338, 9.741, 7.9], [5.765, 0.503, 4.331], [2.247, 5.932, 5.025], [8.491, 1.935, 2.317], [10.838, 2.898, 3.585], [3.114, 11.66, 4.159], [12.018, 9.068, 9.114], [6.234, 11.861, 9.509], [10.105, 11.798, 3.032], [4.01, 2.072, 6.004], [3.834, 5.225, 2.947], [1.371, 3.724, 3.445], [11.262, 6.455, 8.605], [9.253, 2.601, 7.34], [3.588, 7.338, 6.771], [8.311, 10.135, 10.421]], "Si": [[0.382, 10.254, 10.09], [0.312, 2.782, 4.122], [2.14, 11.341, 7.864], [2.043, 6.537, 6.443], [6.985, 5.409, 8.881], [7.646, 2.844, 7.498]]}}, "run_times": ["melt and quench on the learned potential PET-MAD-S 1.6 (with VASP's single points, to correct its pressure), 6 runs (97 to 102 atoms): 5,889 to 11,684 s each on 4 vCPUs (AMD EPYC).", "r²SCAN+rVV10 relaxation in VASP, 6 runs (97 to 102 atoms): 594 to 2,361 s each on 16 vCPUs (AMD EPYC, Intel Xeon).", "r²SCAN response to a field in VASP, 4 runs (97 to 102 atoms): 2,310 to 3,250 s each on 16 vCPUs (AMD EPYC, Intel Xeon).", "r²SCAN response to a field in VASP (again, by damped steps, as the Born charges had missed their sum rule), 3 runs (97 to 102 atoms): 3,997 to 4,793 s each on 16 vCPUs (AMD EPYC).", "r²SCAN+rVV10 force constants in VASP, 4 runs (97 to 102 atoms): 856 to 2,110 s each on 16 vCPUs (AMD EPYC).", "r²SCAN+rVV10 elastic constants in VASP, 6 runs (97 to 102 atoms): 2,198 to 4,895 s each on 16 vCPUs (AMD EPYC, Intel Xeon).", "HSE06 levels in VASP, 4 runs (97 to 102 atoms): 253 to 390 s each on 16 vCPUs (AMD EPYC, Intel Xeon).", "r²SCAN optical spectrum in VASP, 4 runs (97 to 102 atoms): 743 to 1,505 s each on 16 vCPUs (AMD EPYC, Intel Xeon)."]}